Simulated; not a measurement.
{"formula": "Y3CrAl3Sn2", "space_group": "P-62m", "property": "electric field gradients and quadrupole couplings", "method": {"name": "r²SCAN", "program": "dft", "known_error": "In our tests on 74 crystals, none a known magnet or with a U, 83 quadrupole couplings lay typically 10% from the measured ones, but small ones can be far off, and in four salts with nearly degenerate d orbitals Fe's Mössbauer splittings were mostly 1.6 to 3 times too large."}, "notes": ["The gradients are for atoms at rest. Vzz is the tensor's principal value of largest size. A coupling is the size of eQVzz/h, for the isotope's tabulated quadrupole moment Q (Stone, IAEA, INDC(NDS)-0833, 2021).", "Spin–orbit coupling is left out, which can move the gradients at and beside Sn. In our tests it moved some heavy elements' by next to nothing, and Bi's in Bi₂Se₃ by over half.", "The gradients are those of the magnetic state, whose order, uneven filling of the orbitals or slight distortion can give a site a gradient or an asymmetry that the structure's symmetry forbids. Where it makes a site's atoms differ, the largest is given. An NQR line leaves out the hyperfine field of that order, which would split it.", "The remaining notes are on the crystal's structure and ground state.", "r²SCAN puts the magnetic metals Cr, Fe and Co too low in energy beside many of their compounds, so one that has been made can seem unstable, most of all where that element is among its competing phases.", "r²SCAN can give a metal moments that are too large, or that the real one lacks, and can choose the wrong order."], "caution": "Some of these results are doubtful; see the notes after them.", "structure": {"cell": {"a": 7.252, "c": 4.399}, "sites": [["Y", "3f", 0.4002, 0, 0], ["Cr", "1a", 0, 0, 0], ["Al", "3g", 0.7744, 0, 0.5], ["Sn", "2d", "1/3", "2/3", 0.5]], "relaxed_in": "r²SCAN", "starting_structure": "a calculated one from the Alexandria database"}, "values": {"sites": {"Y": {"Vzz_1e21_V_per_m2": -2.28, "asymmetry": 0.67}, "Cr": {"Vzz_1e21_V_per_m2": -2.43, "asymmetry": 0.0, "isotope": "53Cr", "quadrupole_coupling_size_MHz": 8.8, "highest_NQR_line_MHz": 4.4}, "Al": {"Vzz_1e21_V_per_m2": -2.43, "asymmetry": 0.05, "Vzz_axis": "along c", "isotope": "27Al", "quadrupole_coupling_size_MHz": 8.6, "highest_NQR_line_MHz": 2.58}, "Sn": {"Vzz_1e21_V_per_m2": -12.7, "asymmetry": 0.0}}}, "ground_state": {"method": "r²SCAN", "program": "dft", "energy_above_hull_meV_per_atom": 55, "magnetic_order": "antiferromagnetic"}, "notes_on_the_results": {"notes": ["By Löwdin's projections, Al's p orbital along the axis of Vzz holds 0.95 electrons, and the two across it 0.70 each on average. These counts move charge from anions to cations, so they compare only between sites with like neighbours, and to about 0.03 electron. In our tests such counts followed large changes of a gradient, but not always those of about 10%.", "At Y, Cr and Sn, a coarser mesh of k-points may change the gradient by up to a quarter, or by 0.04 × 10²¹ V/m² where it is small."]}, "run_times": {"this_property": ["r²SCAN single point with electric field gradients, 2 runs (18 atoms, spin-polarised): 27 s (294 k-points) and 35 s (648 k-points) on 16 vCPUs (AMD EPYC).", "r²SCAN single point (18 atoms, 294 k-points, spin-polarised): 29 s on 16 vCPUs (AMD EPYC).", "Together these used 24 vCPU-minutes."]}}